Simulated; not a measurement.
{"formula": "C8H8N6NiS2", "space_group": "P2_1/c", "property": "effective masses", "method": {"name": "r²SCAN+rVV10 without spin–orbit coupling or phonons, as the bare bands' conductivity masses, averaged over each edge's carriers at 300 K", "program": "The DFT code and BoltzTraP2 26.3.1", "known_error": "We have no test on magnets or on bands as narrow as its electrons' and holes', whose masses depend strongly on the functional, and whose real carriers often hop as small polarons."}, "notes": ["A carrier's mass is the harmonic mean over directions.", "The distance to the next band is the least at one k-point, among the states within 0.1 eV of the edge.", "A density-of-states mass is that of one band with both spins which would hold as many carriers.", "The moments are held in their order, which a real crystal may have lost at 300 K. Another order, even of nearly the same energy, can halve or double a heavy mass.", "Values are capped at 50 mₑ. A heavier mass is only rough, and the interpolation's noise can make it far too light.", "Coordinates of k are in the reciprocal axes of the conventional cell.", "The remaining notes are on the crystal's structure and ground state.", "Without a U, the gap in r²SCAN+rVV10 of a compound with moments on an open d shell can be several times too narrow.", "r²SCAN+rVV10 can choose the wrong magnetic order, or give one to a crystal that really has none."], "caution": "Some of these results are doubtful; see the notes after them.", "values": {"electron_mass_mₑ": 15, "electron_masses_by_direction_mₑ": {"along b": 5.2, "along c": "over 50", "normal to the bc plane": "over 50"}, "electron_density_of_states_mass_mₑ": 11, "effective_density_of_conduction_states_at_300_K_per_cm3": 9.3e+20, "conduction_bottom_at": "zone-boundary point k = (0, 0.5, 0.5)", "distance_to_the_next_conduction_band_of_its_spin_eV": 0.0, "distance_to_the_conduction_bottom_of_the_other_spin_eV": 2.07, "hole_mass_mₑ": 4.9, "hole_masses_by_direction_mₑ": {"along b": 2.0, "at 4° from a": 11, "at 4° from the normal to the ab plane": "over 50"}, "hole_density_of_states_mass_mₑ": 5.0, "effective_density_of_valence_states_at_300_K_per_cm3": 2.8e+20, "valence_top_at": "zone-boundary point k = (0, 0.5, 0.5)", "distance_to_the_next_valence_band_of_its_spin_eV": 0.0, "distance_to_the_valence_top_of_the_other_spin_eV": 0.33}, "structure": {"cell": {"a": 7.588, "b": 5.501, "c": 13.771, "beta": 108.01}, "sites": [["Ni", "2a", 0, 0, 0], ["C", "4e", 0.0646, 0.0151, 0.4001], ["C", "4e", 0.3482, 0.7111, 0.1281], ["C", "4e", 0.4158, 0.0703, 0.0873], ["C", "4e", 0.4633, 0.2672, 0.8345], ["N", "4e", 0.0827, 0.2078, 0.4379], ["N", "4e", 0.2738, 0.5772, 0.579], ["N", "4e", 0.4241, 0.0384, 0.861], ["H", "4e", 0.2631, 0.5587, 0.1337], ["H", "4e", 0.2962, 0.5369, 0.3477], ["H", "4e", 0.3566, 0.1104, 0.2916], ["H", "4e", 0.4071, 0.251, 0.056], ["S", "4e", 0.026, 0.7467, 0.3469]], "relaxed_in": "r²SCAN+rVV10", "starting_structure": "a measured one from the Crystallography Open Database"}, "ground_state": {"method": "r²SCAN+rVV10", "program": "dft", "energy_above_hull_meV_per_atom": 195, "magnetic_order": "ferromagnetic", "kind_of_order_is_decided_in_this_method": false}, "notes_on_the_results": {"notes": ["Electrons, whose edge lies at the zone-boundary point k = (0, 0.5, 0.5): 5.21 mₑ along b, 85 along c and 1100 normal to the bc plane, with a harmonic mean of 14.7. Their density-of-states mass, that of one band with both spins which would hold as many carriers as all their valleys do, is 11.1 mₑ. Two bands of one spin meet at the edge. The other spin's edge lies about 2.07 eV higher.", "Holes, whose edge lies at the zone-boundary point k = (0, 0.5, 0.5): 2.00 mₑ along b, 10.8 at 4° from a and 69 at 4° from the normal to the ab plane, with a harmonic mean of 4.94. Their density-of-states mass, that of one band with both spins which would hold as many carriers as all their valleys do, is 5.00 mₑ. Two bands of one spin meet at the edge. The other spin's edge lies about 0.33 eV lower.", "The gap of these bands, 2.16 eV, is well under HSE06's, 3.98, but HSE06 can overstate the gaps of such compounds, so either may be the nearer.", "The remaining notes are on the crystal's structure and ground state.", "Its volume ends 5% smaller than in the measured structure from which it began. The calculation leaves out thermal and zero-point expansion.", "The magnetic order is undecided, since the lowest states are too close to rank with confidence."]}, "run_times": {"this_property": ["r²SCAN+rVV10 single point with band energies, 6 runs (50 atoms, 96 k-points, spin-polarised): from 38 s (bands at 1 k-point) to 3.8 min (bands at 206 k-points) on 16 vCPUs (AMD EPYC), summing to 12 min.", "BoltzTraP2, band interpolation and Boltzmann transport (50 atoms, 9 bands, 324 irreducible k-points): 5 s on 4 vCPUs (AMD EPYC).", "Together these used 3.3 vCPU-hours."]}}